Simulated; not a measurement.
{"material": "amorphous SiO₂/largely crystalline HfO₂ with an oxide layer of 50% Be and 50% Sn", "family": "dipole layers between amorphous silica and largely crystalline hafnia", "design": {"dopant": "Sn", "codopant": "Be", "share": 50}, "added_cations_1e14_per_cm2": {"Be": 3.63, "Sn": 3.63}, "method": "Learned potentials made this structure. NEP89 quenched the two films, and PET-MAD relaxed them, and then, with every mass set to 25 u, melted the middle of the stack at 5000 K, held it at 3200 K for 4.5 ps, cooled it to 1400 K in 9 ps and then to 100 K, and relaxed it. r²SCAN at 500 eV (PAW, Γ point, dipole correction) then relaxed it for up to 12 steps, towards 0.12 eV/Å. Atoms tagged 0 stayed where the potentials put them, and those tagged 2 moved as one body. The undoped stacks' and crystalline oxides' values were calculated beforehand in the DFT code, with the same PAW files. A threshold shift is the vacuum step of a blank, which is the same stack with a layer of HfO₂, less this stack's.", "check_against_measurements": "This method missed its check: for six elements, differences between mean shifts were 0.32 V off, where 0.25 was allowed and predicting no change gives 0.44. That supports a large change's direction, and not its size. The other quantities are unchecked. No measured shift was compared for Be. No measured shift was compared for Sn.", "limits": "There is no silicon channel, gate metal or fixed charge, and the layer was put at the interface by hand. The potentials have no explicit long-range electrostatics. PET-MAD's energies favour large dipoles more than r²SCAN's do, so it probably exaggerates differences between layers. The slab's free faces can set its gap. The melt's height is fixed by an assumed volume for each oxide, which the added thickness mostly repeats.", "note": "This is one small glass. Its step scatters from glass to glass by 0.6 to 1.2 V, depending on the layer, so only the mean of many is a prediction. A state's shares are as the DFT code divides it among the atoms, and another division would give other shares.", "zero_of_the_shifts": "The blank only adds HfO₂ to HfO₂, which should shift nothing, yet its vacuum step lies 0.26 ± 0.05 V from that of the stack with no layer, for an unknown cause. So the zero of these shifts is unsure by about that much, and those from the blank were mostly more negative than the measured ones.", "threshold_shift_of_all_cells_V": {"mean": -0.002, "standard_error": 0.074, "cells": 120, "mean_from_the_stack_with_no_layer": 0.257}, "r2SCAN": {"vacuum_step_hafnia_less_silica_eV": 0.963, "slab_gap_eV": 0.71, "highest_filled_state_shares": {"O": 0.95, "Si": 0.0, "Hf": 0.05, "Be": 0.0, "Sn": 0.0}, "lowest_empty_state_shares": {"O": 0.55, "Si": 0.07, "Hf": 0.0, "Be": 0.01, "Sn": 0.38}, "threshold_shift_V": -3.348, "largest_force_left_eV_per_angstrom": 0.083, "dopants": {"Be": {"effective_coordination_number": 3.28, "oxygen_bond_angstrom": 1.58, "share_of_its_oxygens_on_Si": 0.5, "share_of_its_oxygens_on_Hf": 0.64}, "Sn": {"effective_coordination_number": 4.55, "oxygen_bond_angstrom": 2.011, "share_of_its_oxygens_on_Si": 0.56, "share_of_its_oxygens_on_Hf": 0.39}}, "Si_O_Si_bridges": 40, "oxygens_on_one_Si": 17, "O_O_bonds": 0}, "structure_from_the_learned_potentials": {"cell_angstrom": [10.5, 10.5, 29.0], "elements": "O Si Si Si O O O Si O O O Si Si O Si O Si Si Si O Si O O Si O O O Si Si O O O O O Si O O Si O O Si O O O O Si O O Si O O O O Si O Si O O O Si Si O O Si O O O O O O O O Hf O O Hf O O O O Hf O O Hf Hf O Hf O O O Hf O Hf O O O O O Hf O Hf O O O Hf O O Hf O O Hf Hf O O Hf O O O O Hf Hf O O O O Hf O Hf O O Hf O O O Hf O O O Hf O Hf O O Hf Be O O O Sn O O O O Sn O Be Sn O O Be O O Be Sn", "tags": "11100011111001000110111001011001110001011000001100101011000001110010000121212211121221122211111221212111221211112122221122111122221211222222112111111111111111111111", "positions_angstrom": [[8.366, 4.855, 14.585], [0.751, 4.319, 11.659], [6.55, 7.195, 9.44], [1.159, 3.825, 6.267], [6.919, 7.622, 6.283], [6.469, 1.469, 6.504], [10.357, 4.225, 10.266], [10.15, 4.378, 14.545], [1.324, 3.406, 14.452], [7.104, 10.329, 11.149], [5.892, 7.989, 10.66], [8.874, 3.632, 6.592], [10.361, 4.846, 8.768], [5.948, 8.895, 13.158], [3.841, 4.795, 6.071], [1.033, 4.197, 7.854], [7.846, 0.888, 7.182], [8.05, 0.87, 10.332], [3.16, 9.535, 10.442], [4.77, 3.497, 5.672], [6.888, 4.751, 13.793], [9.682, 0.685, 10.462], [4.403, 10.03, 11.379], [8.081, 8.376, 7.167], [1.217, 0.791, 8.504], [9.873, 3.309, 15.747], [1.856, 8.238, 7.685], [5.889, 9.337, 11.623], [0.478, 10.489, 9.726], [8.982, 2.022, 6.886], [10.392, 9.069, 9.136], [4.515, 3.932, 10.177], [2.768, 7.967, 10.704], [3.054, 6.059, 15.616], [2.26, 1.358, 7.401], [3.602, 4.779, 7.67], [3.718, 9.927, 8.894], [9.211, 0.491, 13.944], [2.317, 4.683, 5.479], [7.847, 1.303, 13.661], [1.399, 2.144, 13.394], [7.567, 8.204, 8.726], [1.594, 2.268, 6.252], [10.159, 4.002, 5.641], [4.715, 6.122, 5.749], [6.066, 3.047, 6.555], [1.147, 7.656, 12.893], [7.612, 2.414, 10.676], [0.318, 7.854, 8.16], [0.245, 6.421, 8.934], [1.744, 10.31, 10.744], [8.157, 9.908, 6.625], [2.508, 1.103, 13.927], [4.162, 3.597, 8.612], [10.176, 4.489, 12.892], [2.333, 7.017, 12.014], [7.372, 3.883, 6.031], [3.384, 2.216, 8.213], [7.768, 0.681, 8.767], [3.17, 9.232, 7.518], [5.41, 7.195, 6.759], [1.79, 5.547, 11.489], [7.314, 5.85, 10.07], [1.661, 5.74, 16.344], [5.585, 6.609, 8.274], [2.811, 0.039, 6.625], [10.487, 1.352, 13.43], [9.612, 7.793, 7.039], [8.996, 4.578, 7.915], [4.389, 8.449, 6.827], [5.712, 3.369, 8.127], [3.722, 6.802, 12.816], [4.168, 0.089, 23.093], [6.113, 3.44, 14.219], [5.64, 0.09, 21.708], [1.836, 10.159, 15.735], [2.875, 8.847, 23.465], [8.16, 7.089, 21.514], [2.656, 9.904, 17.441], [8.542, 7.466, 15.561], [9.885, 7.729, 13.814], [8.163, 3.59, 21.515], [1.664, 8.913, 19.862], [4.168, 3.59, 23.095], [6.752, 5.343, 21.999], [6.957, 8.836, 19.772], [2.491, 7.159, 19.271], [5.635, 7.091, 21.706], [0.069, 1.839, 23.516], [0.068, 8.841, 23.518], [3.123, 10.36, 19.335], [7.152, 2.085, 19.777], [9.557, 1.781, 17.086], [7.442, 1.814, 16.934], [1.837, 5.3, 19.875], [2.914, 0.091, 21.507], [5.316, 8.839, 23.521], [4.074, 8.502, 19.459], [9.42, 3.59, 23.096], [6.872, 6.929, 17.938], [1.501, 5.344, 21.994], [2.029, 1.662, 19.71], [9.458, 5.471, 19.719], [4.999, 0.779, 14.967], [1.505, 1.842, 21.992], [0.384, 7.093, 21.703], [7.633, 4.468, 17.661], [6.755, 1.84, 22.001], [5.148, 0.073, 18.63], [9.159, 0.174, 18.234], [8.264, 7.004, 19.465], [8.503, 3.815, 19.422], [5.64, 3.591, 21.709], [6.794, 5.27, 19.936], [1.504, 8.842, 21.991], [0.389, 0.092, 21.702], [0.066, 5.341, 23.518], [5.313, 5.341, 23.522], [9.509, 7.974, 18.363], [2.098, 3.523, 19.001], [9.418, 7.091, 23.095], [8.166, 0.084, 21.515], [5.48, 5.107, 16.461], [1.668, 4.16, 16.985], [4.021, 3.531, 18.663], [7.189, 0.285, 18.912], [2.912, 3.592, 21.511], [9.423, 0.088, 23.095], [8.126, 5.343, 23.469], [8.129, 1.842, 23.47], [9.076, 9.046, 16.819], [2.872, 5.346, 23.465], [9.246, 0.333, 15.571], [5.005, 7.714, 16.159], [6.753, 8.84, 21.999], [2.908, 7.1, 21.509], [0.387, 3.593, 21.703], [2.876, 1.843, 23.464], [4.165, 7.092, 23.094], [5.316, 1.84, 23.521], [5.507, 4.783, 18.426], [1.498, 6.77, 17.565], [8.126, 8.84, 23.471], [5.493, 8.481, 18.027], [3.857, 0.312, 14.148], [7.105, 4.78, 12.17], [0.36, 5.737, 15.221], [6.258, 6.177, 14.262], [7.333, 5.972, 16.195], [1.531, 2.898, 11.939], [1.077, 1.482, 16.435], [10.118, 2.908, 18.658], [7.09, 9.509, 17.18], [6.606, 1.749, 15.15], [0.367, 8.855, 15.61], [4.309, 6.242, 16.523], [6.483, 3.953, 10.43], [9.286, 9.517, 13.321], [8.792, 6.909, 12.41], [7.94, 6.038, 11.628], [4.217, 6.363, 18.229], [3.32, 9.357, 14.51], [1.151, 2.998, 15.982], [4.643, 7.799, 14.218]]}, "structure_after_r2SCAN": {"cell_angstrom": [10.5, 10.5, 29.0], "elements": "O Si Si Si O O O Si O O O Si Si O Si O Si Si Si O Si O O Si O O O Si Si O O O O O Si O O Si O O Si O O O O Si O O Si O O O O Si O Si O O O Si Si O O Si O O O O O O O O Hf O O Hf O O O O Hf O O Hf Hf O Hf O O O Hf O Hf O O O O O Hf O Hf O O O Hf O O Hf O O Hf Hf O O Hf O O O O Hf Hf O O O O Hf O Hf O O Hf O O O Hf O O O Hf O Hf O O Hf Be O O O Sn O O O O Sn O Be Sn O O Be O O Be Sn", "tags": "11100011111001000110111001011001110001011000001100101011000001110010000121212211121221122211111221212111221211112122221122111122221211222222112111111111111111111111", "positions_angstrom": [[8.454, 4.918, 14.491], [0.809, 4.331, 11.578], [6.549, 7.198, 9.436], [1.159, 3.825, 6.267], [6.919, 7.622, 6.283], [6.469, 1.469, 6.504], [10.355, 4.194, 10.232], [10.221, 4.473, 14.437], [1.44, 3.491, 14.318], [7.09, 10.326, 11.125], [5.869, 7.998, 10.625], [8.874, 3.632, 6.592], [10.361, 4.846, 8.768], [5.958, 8.845, 13.12], [3.841, 4.795, 6.071], [1.033, 4.197, 7.854], [7.846, 0.888, 7.182], [8.042, 0.872, 10.334], [3.163, 9.54, 10.43], [4.77, 3.497, 5.672], [6.967, 4.774, 13.741], [9.678, 0.699, 10.443], [4.4, 10.027, 11.374], [8.081, 8.376, 7.167], [1.217, 0.791, 8.504], [10.002, 3.413, 15.637], [1.856, 8.238, 7.685], [5.889, 9.327, 11.612], [0.474, 10.49, 9.733], [8.982, 2.022, 6.886], [10.392, 9.069, 9.136], [4.529, 3.934, 10.171], [2.786, 7.967, 10.593], [3.165, 6.199, 15.444], [2.26, 1.358, 7.401], [3.602, 4.779, 7.67], [3.718, 9.927, 8.894], [9.323, 0.558, 13.796], [2.317, 4.683, 5.479], [7.97, 1.381, 13.483], [1.519, 2.212, 13.296], [7.567, 8.204, 8.726], [1.594, 2.268, 6.252], [10.159, 4.002, 5.641], [4.715, 6.122, 5.749], [6.066, 3.047, 6.555], [1.207, 7.653, 12.769], [7.593, 2.42, 10.633], [0.318, 7.854, 8.16], [0.245, 6.421, 8.934], [1.748, 10.308, 10.738], [8.157, 9.908, 6.625], [2.644, 1.179, 13.795], [4.162, 3.597, 8.612], [10.239, 4.529, 12.79], [2.376, 7.003, 11.892], [7.372, 3.883, 6.031], [3.384, 2.216, 8.213], [7.768, 0.681, 8.767], [3.17, 9.232, 7.518], [5.41, 7.195, 6.759], [1.833, 5.553, 11.329], [7.317, 5.856, 10.036], [1.76, 5.857, 16.179], [5.585, 6.609, 8.274], [2.811, 0.039, 6.625], [10.621, 1.4, 13.316], [9.612, 7.793, 7.039], [8.996, 4.578, 7.915], [4.389, 8.449, 6.827], [5.712, 3.369, 8.127], [3.776, 6.773, 12.661], [4.196, 0.248, 22.902], [6.19, 3.457, 14.136], [5.668, 0.249, 21.517], [1.894, 10.242, 15.574], [2.904, 9.005, 23.274], [8.189, 7.247, 21.322], [2.745, 9.995, 17.249], [8.6, 7.555, 15.404], [9.951, 7.808, 13.703], [8.192, 3.748, 21.323], [1.716, 9.071, 19.661], [4.196, 3.748, 22.904], [6.78, 5.501, 21.808], [7.003, 8.978, 19.584], [2.551, 7.309, 19.103], [5.664, 7.249, 21.514], [0.097, 1.998, 23.325], [0.097, 9.0, 23.327], [3.173, 10.506, 19.166], [7.194, 2.252, 19.57], [9.664, 1.876, 16.968], [7.555, 1.947, 16.756], [1.879, 5.46, 19.689], [2.943, 0.249, 21.316], [5.344, 8.997, 23.33], [4.132, 8.651, 19.279], [9.448, 3.748, 22.905], [6.944, 7.086, 17.76], [1.53, 5.503, 21.802], [2.07, 1.797, 19.515], [9.517, 5.619, 19.541], [5.15, 0.736, 14.723], [1.534, 2.0, 21.801], [0.412, 7.252, 21.512], [7.717, 4.597, 17.49], [6.784, 1.998, 21.81], [5.218, 0.221, 18.449], [9.229, 0.277, 18.087], [8.327, 7.146, 19.298], [8.584, 3.96, 19.26], [5.668, 3.749, 21.517], [6.859, 5.43, 19.749], [1.532, 9.001, 21.8], [0.417, 0.25, 21.511], [0.095, 5.5, 23.327], [5.342, 5.5, 23.33], [9.583, 8.11, 18.2], [2.201, 3.668, 18.879], [9.446, 7.249, 22.904], [8.194, 0.242, 21.324], [5.532, 5.214, 16.336], [1.784, 4.292, 16.826], [4.105, 3.604, 18.516], [7.257, 0.434, 18.766], [2.941, 3.751, 21.32], [9.451, 0.246, 22.903], [8.155, 5.501, 23.278], [8.157, 2.001, 23.279], [9.116, 9.156, 16.669], [2.901, 5.505, 23.273], [9.327, 0.427, 15.42], [5.07, 7.8, 16.041], [6.782, 8.999, 21.807], [2.937, 7.258, 21.318], [0.416, 3.751, 21.512], [2.905, 2.002, 23.273], [4.193, 7.251, 22.902], [5.345, 1.998, 23.33], [5.569, 4.869, 18.286], [1.583, 6.912, 17.365], [8.155, 8.998, 23.28], [5.563, 8.655, 17.868], [3.942, 0.311, 13.989], [7.21, 4.781, 12.118], [0.457, 5.841, 15.058], [6.323, 6.204, 14.144], [7.385, 6.084, 16.071], [1.623, 2.934, 11.819], [1.164, 1.578, 16.277], [10.188, 3.038, 18.501], [7.149, 9.675, 16.995], [6.717, 1.742, 14.999], [0.422, 8.934, 15.442], [4.385, 6.348, 16.452], [6.491, 3.969, 10.446], [9.381, 9.594, 13.149], [8.87, 6.955, 12.296], [7.994, 6.067, 11.578], [4.262, 6.434, 18.106], [3.343, 9.382, 14.334], [1.236, 3.109, 15.855], [4.59, 7.761, 14.138]]}, "run_times": ["melt and quench of 2 cells with the learned potential PET-MAD, 64 runs (164 atoms): 2,167 to 7,486 s each on 4 vCPUs (AMD EPYC, Intel Xeon).", "r²SCAN relaxation, 128 runs (164 atoms): 135 to 988 s each on 16 vCPUs (AMD EPYC, Intel Xeon).", "HSE06 single point, 4 runs (164 atoms): 730 to 1,393 s each on 16 vCPUs (AMD EPYC, Intel Xeon)."]}